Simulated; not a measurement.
{"formula": "Cs2RbSn2I7", "space_group": "I4/mmm", "property": "Bader charges", "method": {"name": "r²SCAN+rVV10, with Bader's analysis of the density", "program": "our DFT code", "known_error": "In our tests on over 100 crystals, our DFT code's and VASP's mean charges of an element differed by 0.01 e in the median, and by about 0.3 e at most, in perchlorates, where our DFT code's match a calculation with all the electrons."}, "notes": ["Sites are numbered by element in the order of the structure's list, and are given only where an element's atoms differ by 0.05 e or more.", "A Bader charge is not an oxidation state: in a salt it's usually smaller, and in an alloy it also counts how the atoms share the space.", "Our own script averages the atoms' charges, and gives any maximum of the density on a bond between two like atoms of a non-metal or metalloid to those atoms.", "The values leave out spin–orbit coupling.", "The remaining notes are on the crystal's structure and ground state.", "With spin–orbit coupling a gap in r²SCAN+rVV10 is usually too narrow, so it needn't be nearer the real one than the gap without."], "caution": "The crystal's structure or ground state is in some doubt; see the notes after the results.", "structure": {"cell": {"a": 6.133, "c": 31.04}, "sites": [["Cs", "4e", 0, 0, 0.1774], ["Rb", "2a", 0, 0, 0], ["Sn", "4e", 0, 0, 0.3987], ["I", "2b", 0, 0, 0.5], ["I", "4e", 0, 0, 0.2993], ["I", "8g", 0, 0.5, 0.0945]], "relaxed_in": "r²SCAN+rVV10", "starting_structure": "a calculated one from the Alexandria database"}, "values": {"mean_charges_e": {"Cs": 0.85, "Rb": 0.89, "Sn": 0.96, "I": -0.64}, "charges_of_unlike_sites_e": {"I1": -0.64, "I2": -0.69, "I3": -0.62}, "mean_basin_volumes_Å3": {"Cs": 43.4, "Rb": 36.0, "Sn": 23.5, "I": 55.4}}, "ground_state": {"method": "r²SCAN+rVV10", "program": "our DFT code", "energy_above_hull_meV_per_atom": 46, "magnetic_order": "none"}, "notes_on_the_results": {"notes": ["The basins leave out 4% of the cell, where the density is under 0.001 electrons per bohr³.", "The remaining notes are on the crystal's structure and ground state.", "At its size, the gap in r²SCAN+rVV10 is typically 20 to 40% too narrow, by our tests, and can be under half the real one."]}, "run_times": {"this_property": ["Our DFT code, r²SCAN+rVV10 single point with Bader charges (12 atoms, 72 k-points): 79 s on 4 vCPUs (Intel Xeon)."]}}